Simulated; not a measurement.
{"series": "CH2NC* → CHNC* + H*, on the clean faces of conductors", "what_changes": "the face", "about": "These values are gathered from the members' own records, and the series may have further members that aren't given here. A pair of members is compared in the methods that have both. The methods disagree on it if two put it in opposite orders, each by more than any stated margin, and it's otherwise too close to tell if one is within that margin. Signs are counted likewise. A percentage is null where the mean size is within the margin. Agreement between methods doesn't show that they're right.", "quantities": [{"quantity": "the reaction's energy, in eV", "methods_and_checks": ["Plane-wave PAW DFT. rev-vdW-DF2 made the structures and vibrations, from starts that learned potentials proposed, and r²SCAN+rVV10, optB88-vdW and RPBE are single points on those structures. optB88-vdW is close kin to rev-vdW-DF2, so their agreement shows little, and RPBE has no dispersion, so it binds large fragments too weakly. A star marks what is adsorbed. Each fragment is alone in its cell on a clean face, where a film that grows is crowded and rough. Energies are electronic, with no zero-point energy unless they say so. Against 9 binding energies of H, O and small molecules on Ru, Rh and Ir, derived from measurements, the mean absolute error was 0.33 eV (29% of the mean size) in rev-vdW-DF2, 0.49 (43%) in r²SCAN+rVV10, 0.33 (29%) in optB88-vdW and 0.29 (25%) in RPBE. In rev-vdW-DF2, all of them were too strong. RPBE's error is mostly that of NH₃ and two alkanes, which it binds too weakly or not at all. In rev-vdW-DF2, 7 differences between them of over 0.2 eV (0.61 on average) were 25% off, and 100% had the right sign. So rev-vdW-DF2 missed our pass mark (0.2 eV and 25%, with differences under 50% off and 85% right in sign). Trends between faces are barely tested. No measured case had a halogen, a precursor or a large ligand, or was on Mo or a compound."], "members": [{"member": "Co(0001)", "rev-vdW-DF2": 0.0, "r²SCAN+rVV10": -0.02, "optB88-vdW": 0.11, "RPBE": 0.32}, {"member": "CoSi(100)", "rev-vdW-DF2": 0.31, "r²SCAN+rVV10": 0.32, "optB88-vdW": 0.36, "RPBE": 0.42}, {"member": "Ir(111)", "rev-vdW-DF2": 0.21, "r²SCAN+rVV10": 0.06, "optB88-vdW": 0.28, "RPBE": 0.4}, {"member": "IrSi(011)", "rev-vdW-DF2": 0.56, "r²SCAN+rVV10": 0.46, "optB88-vdW": 0.64, "RPBE": 0.62}, {"member": "Mo(111)", "rev-vdW-DF2": -0.32, "r²SCAN+rVV10": -0.38, "optB88-vdW": -0.3, "RPBE": -0.4}, {"member": "Ni(111)", "rev-vdW-DF2": 0.15, "r²SCAN+rVV10": 0.01, "optB88-vdW": 0.28, "RPBE": 0.62}, {"member": "Rh(111)", "rev-vdW-DF2": 0.16, "r²SCAN+rVV10": -0.05, "optB88-vdW": 0.31, "RPBE": 0.54}, {"member": "Ru(0001)", "rev-vdW-DF2": -0.12, "r²SCAN+rVV10": -0.27, "optB88-vdW": 0.0, "RPBE": 0.12}, {"member": "RuAl(110)", "rev-vdW-DF2": -0.15, "r²SCAN+rVV10": -0.3, "optB88-vdW": -0.07, "RPBE": 0.07}, {"member": "ScSi(010)", "rev-vdW-DF2": 0.32, "r²SCAN+rVV10": 0.34, "optB88-vdW": 0.26, "RPBE": 0.24}, {"member": "δ-Ni₂Si(100)", "rev-vdW-DF2": 0.46, "r²SCAN+rVV10": 0.54, "optB88-vdW": 0.6, "RPBE": 0.56}], "agreement": {"margin": 0.05, "all methods but RPBE": {"on_each_member's_sign": {"agree": 7, "disagree": 0, "too_close_to_tell": 4}, "on_each_pair's_order": {"agree": 43, "disagree": 1, "too_close_to_tell": 11}}, "all methods": {"on_each_member's_sign": {"agree": 6, "disagree": 2, "too_close_to_tell": 3}, "on_each_pair's_order": {"agree": 37, "disagree": 10, "too_close_to_tell": 8}}, "r²SCAN+rVV10 against rev-vdW-DF2": {"on_each_member's_sign": {"agree": 8, "disagree": 0, "too_close_to_tell": 3}, "on_each_pair's_order": {"agree": 47, "disagree": 1, "too_close_to_tell": 7}, "mean_difference": -0.0791, "mean_absolute_difference_as_percent_of_the_mean_size": 39.5, "mean_absolute_difference_in_changes_between_members_as_percent_of_their_mean_size": 33.4}, "optB88-vdW against rev-vdW-DF2": {"on_each_member's_sign": {"agree": 9, "disagree": 0, "too_close_to_tell": 2}, "on_each_pair's_order": {"agree": 45, "disagree": 0, "too_close_to_tell": 10}, "mean_difference": 0.0809, "mean_absolute_difference_as_percent_of_the_mean_size": 36.6, "mean_absolute_difference_in_changes_between_members_as_percent_of_their_mean_size": 21.5}, "RPBE against rev-vdW-DF2": {"on_each_member's_sign": {"agree": 8, "disagree": 2, "too_close_to_tell": 1}, "on_each_pair's_order": {"agree": 40, "disagree": 8, "too_close_to_tell": 7}, "mean_difference": 0.175, "mean_absolute_difference_as_percent_of_the_mean_size": 81.5, "mean_absolute_difference_in_changes_between_members_as_percent_of_their_mean_size": 65.2}}}, {"quantity": "the barrier, as the rise from the reactants to the highest of them, the top and the products, in eV", "methods_and_checks": ["Plane-wave PAW DFT. rev-vdW-DF2 made the structures and vibrations, from starts that learned potentials proposed, and r²SCAN+rVV10, optB88-vdW and RPBE are single points on those structures. optB88-vdW is close kin to rev-vdW-DF2, so their agreement shows little, and RPBE has no dispersion, so it binds large fragments too weakly. A star marks what is adsorbed. Each fragment is alone in its cell on a clean face, where a film that grows is crowded and rough. Energies are electronic, with no zero-point energy unless they say so. Against 15 barriers of small molecules on Ru, Rh, Ir and NiAl, derived from measurements (three are those of functionals that match molecular beams, one of them RPBE), the mean absolute error was 0.41 eV (46% of the mean size) in rev-vdW-DF2, 0.50 (55%) in r²SCAN+rVV10, 0.35 (39%) in optB88-vdW and 0.16 (18%) in RPBE. On average rev-vdW-DF2 put the 7 from the gas 0.56 eV (77%) too low, the 5 splittings on the surface 0.29 eV (31%) too low and the 3 recombinations 0.28 eV (22%) too high. In rev-vdW-DF2, 29 differences between them of over 0.2 eV (0.87 on average) were 58% off, and 86% had the right sign. So rev-vdW-DF2 missed our pass mark (0.2 eV and 25%, with differences under 50% off and 85% right in sign). RPBE met it. Trends between faces are barely tested. No measured case had a halogen, a precursor or a large ligand, or was on Mo or a silicide."], "members": [{"member": "Co(0001)", "rev-vdW-DF2": 0.45, "r²SCAN+rVV10": 0.45, "optB88-vdW": 0.57, "RPBE": 0.76}, {"member": "CoSi(100)", "rev-vdW-DF2": 0.45, "r²SCAN+rVV10": 0.43, "optB88-vdW": 0.52, "RPBE": 0.59}, {"member": "Ir(111)", "rev-vdW-DF2": 0.89, "r²SCAN+rVV10": 0.71, "optB88-vdW": 1.07, "RPBE": 1.24}, {"member": "IrSi(011)", "rev-vdW-DF2": 1.02, "r²SCAN+rVV10": 0.99, "optB88-vdW": 1.15, "RPBE": 1.16}, {"member": "Mo(111)", "rev-vdW-DF2": 0.39, "r²SCAN+rVV10": 0.38, "optB88-vdW": 0.44, "RPBE": 0.35}, {"member": "Ni(111)", "rev-vdW-DF2": 0.7, "r²SCAN+rVV10": 0.5, "optB88-vdW": 0.85, "RPBE": 1.15}, {"member": "Rh(111)", "rev-vdW-DF2": 0.7, "r²SCAN+rVV10": 0.53, "optB88-vdW": 0.86, "RPBE": 1.08}, {"member": "Ru(0001)", "rev-vdW-DF2": 0.43, "r²SCAN+rVV10": 0.31, "optB88-vdW": 0.55, "RPBE": 0.65}, {"member": "RuAl(110)", "rev-vdW-DF2": 0.51, "r²SCAN+rVV10": 0.44, "optB88-vdW": 0.59, "RPBE": 0.7}, {"member": "ScSi(010)", "rev-vdW-DF2": 1.09, "r²SCAN+rVV10": 1.16, "optB88-vdW": 1.13, "RPBE": 1.14}, {"member": "δ-Ni₂Si(100)", "rev-vdW-DF2": 0.74, "r²SCAN+rVV10": 0.83, "optB88-vdW": 0.87, "RPBE": 0.9}], "agreement": {"margin": 0.05, "all methods but RPBE": {"on_each_member's_sign": {"agree": 11, "disagree": 0}, "on_each_pair's_order": {"agree": 41, "disagree": 2, "too_close_to_tell": 12}}, "all methods": {"on_each_member's_sign": {"agree": 11, "disagree": 0}, "on_each_pair's_order": {"agree": 37, "disagree": 8, "too_close_to_tell": 10}}, "r²SCAN+rVV10 against rev-vdW-DF2": {"on_each_member's_sign": {"agree": 11, "disagree": 0}, "on_each_pair's_order": {"agree": 43, "disagree": 1, "too_close_to_tell": 11}, "mean_difference": -0.0582, "mean_absolute_difference_as_percent_of_the_mean_size": 13.0, "mean_absolute_difference_in_changes_between_members_as_percent_of_their_mean_size": 40.6}, "optB88-vdW against rev-vdW-DF2": {"on_each_member's_sign": {"agree": 11, "disagree": 0}, "on_each_pair's_order": {"agree": 45, "disagree": 0, "too_close_to_tell": 10}, "mean_difference": 0.112, "mean_absolute_difference_as_percent_of_the_mean_size": 16.7, "mean_absolute_difference_in_changes_between_members_as_percent_of_their_mean_size": 18.7}, "RPBE against rev-vdW-DF2": {"on_each_member's_sign": {"agree": 11, "disagree": 0}, "on_each_pair's_order": {"agree": 41, "disagree": 3, "too_close_to_tell": 11}, "mean_difference": 0.214, "mean_absolute_difference_as_percent_of_the_mean_size": 33.0, "mean_absolute_difference_in_changes_between_members_as_percent_of_their_mean_size": 60.4}}}]}